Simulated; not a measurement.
{"formula": "RuGa2", "space_group": "Fddd", "property": "relaxed structure and ground state", "method": {"name": "r²SCANh", "program": "dft", "in_general": "The crystal is relaxed with density functional theory in a plane-wave PAW code, using r²SCANh, a hybrid of r²SCAN with a tenth of exact exchange, with spin. DFT starts from a learned potential's guess (PET-MAD or PET-OMat) where that lies near the starting structure, and from the starting structure too where the guess goes far. A few collinear magnetic orders are tried wherever a moment survives, and the relaxation keeps the starting symmetry unless such an order lowers it. All this is at 0 K, for perfectly ordered crystals, without zero-point energy, spin–orbit coupling, a Hubbard U or long-range dispersion forces. Here r²SCAN relaxes each crystal first and searches its magnetic orders. r²SCANh then relaxes it again on a coarser k-mesh, and its energy is corrected to the usual mesh by the change that r²SCAN shows between the two. That leaves an error of about 2 meV per atom in an insulator, and up to 20 in a metal. Where both functionals give a crystal no moments and a gap of over 0.15 eV, and r²SCAN shows that the coarser mesh displaces its structure, that is corrected in the same way."}, "structure": {"origin_choice": 2, "cell": {"a": 4.709, "b": 8.156, "c": 8.663}, "sites": [["Ru", "8a", 0.125, 0.125, 0.125], ["Ga", "16f", 0.125, 0.4553, 0.125]], "relaxed_in": "r²SCANh", "starting_structure": "a calculated one from the Materials Project", "before_relaxation": {"space_group": "Fddd", "origin_choice": 2, "cell": {"a": 4.727, "b": 8.189, "c": 8.69}, "sites": [["Ru", "8a", 0.125, 0.125, 0.125], ["Ga", "16f", 0.125, 0.4559, 0.125]]}}, "values": {"volume_Å3_per_atom": 13.86, "density_g_per_cm3": 9.6, "formation_energy_eV_per_atom": -0.516, "band_gap_eV": 0.67, "least_direct_gap_eV": 1.59, "magnetic_order": "none"}, "notes_on_the_results": {"notes": ["Relaxed RuGa₂: space group Fddd, 6 atoms in the primitive cell, 13.86 Å³ per atom, 9.60 g/cm³", "Neighbours: Ru has 10 Ga (4 at 2.55, 2 at 2.69 and 4 at 2.73 Å) and 4 Ru at 3.20 Å. Ga has 5 Ru (2 at 2.55, 1 at 2.69 and 2 at 2.73 Å) and 5 Ga (2 at 2.57, 2 at 2.69 and 1 at 2.77 Å).", "Formation energy: −0.516 eV per atom, from hcp Ru (space group P6_3/mmc) and α-Ga (space group Cmce).", "Magnetism: no moments. No lower state with moments came from a search in r²SCAN, or from a start with high spins in r²SCANh.", "r²SCAN had relaxed the crystal to 14.00 Å³ per atom.", "Band gap (r²SCANh): 0.67 eV, indirect, from Γ to a point near k = (0.67, 0, 0). The least direct gap is 1.59 eV, at a point near k = (0, 0, 0.56). On this structure r²SCAN's gap is 0.26 eV, and its least direct gap is 1.15 eV. Here k is in the reciprocal axes of the conventional cell."]}, "run_times": {"this_calculation": ["r²SCAN single point, 6 runs (6 atoms): from 5 s (162 k-points, light settings) to 22 s (8×8×8 k-mesh) on 4 vCPUs, summing to 62 s.", "r²SCAN relaxation (6 atoms, 6×6×6 k-mesh, 6 steps): 10 s on 4 vCPUs (AMD EPYC).", "r²SCANh single point, 3 runs (6 atoms): from 7 s (5×5×5 k-mesh) to 27 s (5×5×5 k-mesh, spin-polarised) on 16 vCPUs, summing to 42 s.", "r²SCANh single point (6 atoms, 5×5×5 k-mesh, spin-polarised): 68 s on 16 vCPUs (AMD EPYC).", "r²SCANh relaxation (6 atoms, 5×5×5 k-mesh, 5 steps): 44 s on 16 vCPUs (AMD EPYC).", "r²SCAN single point with band energies, 3 runs (6 atoms, 256 k-points): from 8 s (bands at 15 k-points) to 11 s (bands at 259 k-points) on 4 vCPUs (AMD EPYC), summing to 28 s.", "r²SCANh single point with band energies (6 atoms, 6×6×6 k-mesh, bands at 5 k-points): 26 s on 16 vCPUs (Intel Xeon).", "Together these used 55 vCPU-minutes."]}}